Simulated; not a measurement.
{"formula": "Mg4TeSe2S", "space_group": "P-4m2", "property": "shifts of the vibrations at Γ with pressure", "method": {"name": "harmonic modes at Γ, from force constants by displacements in r²SCAN+rVV10, in cells with 2% less and more volume, with the shape and atoms relaxed", "program": "The DFT code, with our own scripts for the modes and their slopes", "known_error": "In our tests on 14 insulators without moments, half of 62 measured slopes, all under 10 cm⁻¹ per GPa, were met within 0.4, and nine in ten within 1.1."}, "notes": ["A Grüneisen parameter is −d ln ν/d ln V, and a slope is that times the frequency over the bulk modulus, both at zero pressure and 0 K.", "In our tests, two codes' Grüneisen parameters differed by up to 0.15 for lines above 170 cm⁻¹, and mostly by up to 0.4 for those from 90 to 150, and none under 90 was compared. For a line near 90 cm⁻¹ that pressure softens fast, they were −5.9 and −4.4.", "Polar modes are taken at their transverse frequencies.", "The values leave out spin–orbit coupling.", "The remaining notes are on the crystal's structure and ground state.", "The gap in r²SCAN+rVV10 is typically 20 to 30% too narrow, by our tests."], "values": {"highest_mode_slope_cm-1_per_GPa": 6.0, "highest_mode_gruneisen_parameter": 0.85, "least_gruneisen_parameter_of_modes_from_50_cm-1": -1.9, "modes": [{"frequency_cm-1": 52, "symmetry": "E", "allowed_in": "Raman and infrared", "gruneisen_parameter": -1.9, "slope_cm-1_per_GPa": -2.0, "kinetic_energy_and_motion": "Te 49%, Se 26%, Mg 21%"}, {"frequency_cm-1": 66, "symmetry": "E", "allowed_in": "Raman and infrared", "gruneisen_parameter": -0.7, "slope_cm-1_per_GPa": -1.0, "kinetic_energy_and_motion": "Se 68%, Mg 24%"}, {"frequency_cm-1": 111, "symmetry": "E", "allowed_in": "Raman and infrared", "gruneisen_parameter": -0.6, "slope_cm-1_per_GPa": -1.2, "kinetic_energy_and_motion": "Mg 43%, S 37%, Se 19%"}, {"frequency_cm-1": 112, "symmetry": "A1", "allowed_in": "Raman", "gruneisen_parameter": 1.0, "slope_cm-1_per_GPa": 2.3, "kinetic_energy_and_motion": "Se 84%, Mg 16%"}, {"frequency_cm-1": 114, "symmetry": "B2", "allowed_in": "Raman and infrared", "gruneisen_parameter": 1.1, "slope_cm-1_per_GPa": 2.4, "kinetic_energy_and_motion": "Te 55%, Mg 17%"}, {"frequency_cm-1": 190, "symmetry": "B2", "allowed_in": "Raman and infrared", "gruneisen_parameter": 1.01, "slope_cm-1_per_GPa": 3.9, "kinetic_energy_and_motion": "Se 41%, S 39%, Mg 15%"}, {"frequency_cm-1": 250, "symmetry": "E", "allowed_in": "Raman and infrared", "gruneisen_parameter": 1.45, "slope_cm-1_per_GPa": 7.4, "kinetic_energy_and_motion": "Mg 85%"}, {"frequency_cm-1": 264, "symmetry": "E", "allowed_in": "Raman and infrared", "gruneisen_parameter": 1.88, "slope_cm-1_per_GPa": 10.1, "kinetic_energy_and_motion": "Mg 74%, Se 26%; stretches Mg–Se"}, {"frequency_cm-1": 275, "symmetry": "B2", "allowed_in": "Raman and infrared", "gruneisen_parameter": 1.39, "slope_cm-1_per_GPa": 7.7, "kinetic_energy_and_motion": "Mg 76%; stretches Mg–Se"}, {"frequency_cm-1": 277, "symmetry": "E", "allowed_in": "Raman and infrared", "gruneisen_parameter": 1.73, "slope_cm-1_per_GPa": 9.7, "kinetic_energy_and_motion": "Mg 78%, Se 22%; stretches Mg–Se"}, {"frequency_cm-1": 307, "symmetry": "A1", "allowed_in": "Raman", "gruneisen_parameter": 0.8, "slope_cm-1_per_GPa": 5.0, "kinetic_energy_and_motion": "Mg 97%; stretches Mg–Se"}, {"frequency_cm-1": 324, "symmetry": "E", "allowed_in": "Raman and infrared", "gruneisen_parameter": 2.05, "slope_cm-1_per_GPa": 13.5, "kinetic_energy_and_motion": "Mg 51%, S 49%; stretches Mg–S"}, {"frequency_cm-1": 326, "symmetry": "A1", "allowed_in": "Raman", "gruneisen_parameter": 0.93, "slope_cm-1_per_GPa": 6.2, "kinetic_energy_and_motion": "Mg 87%; stretches Mg–Se"}, {"frequency_cm-1": 345, "symmetry": "B2", "allowed_in": "Raman and infrared", "gruneisen_parameter": 0.85, "slope_cm-1_per_GPa": 6.0, "kinetic_energy_and_motion": "Mg 69%, S 29%; stretches Mg–S and Mg–Se"}], "bulk_modulus_GPa": 49, "percent_change_of_axes_for_1_percent_of_volume": {"a": 0.28, "c": 0.44}}, "structure": {"cell": {"a": 4.259, "c": 11.794}, "sites": [["Mg", "2g", 0, 0.5, 0.1467], ["Mg", "2g", 0, 0.5, 0.6077], ["Te", "1a", 0, 0, 0], ["Se", "2f", 0.5, 0.5, 0.2702], ["S", "1d", 0, 0, 0.5]], "relaxed_in": "r²SCAN+rVV10", "starting_structure": "a calculated one, made by putting other elements into a structure from the Materials Project or the Crystallography Open Database and relaxing it with the learned potential PET-OMat"}, "ground_state": {"method": "r²SCAN+rVV10", "program": "dft", "energy_above_hull_meV_per_atom": 48, "magnetic_order": "none"}, "notes_on_the_results": {"notes": ["A separate calculation of its harmonic spectrum, by frozen waves, found no imaginary mode at its own wavevectors."]}, "run_times": {"this_property": ["r²SCAN+rVV10 relaxation in a fixed cell, 7 runs (8 atoms, 196 k-points): from 6 s (1 step) to 13 s (3 steps) on 16 vCPUs (AMD EPYC), summing to 66 s.", "r²SCAN+rVV10 finite-difference Γ-point phonons with their ground state, 2 runs (8 atoms, 100 k-points): 30 to 69 s each on 16 vCPUs.", "r²SCAN+rVV10 finite-difference Γ-point phonons with their ground state (8 atoms, 100 k-points): 56 s on 16 vCPUs (AMD EPYC).", "Together these used 59 vCPU-minutes."]}}